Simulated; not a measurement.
{"formula": "ScSb", "space_group": "Fm-3m", "property": "surface energy and work function", "of": {"face": "(1 1 1)", "termination": "half a plane of Sb, with Sc at 1.69 Å beneath it as cut"}, "method": {"name": "r²SCAN+rVV10 on a slab", "program": "dft", "known_error": "In our r²SCAN tests, work functions were 0.2 eV too low on average and up to 0.7 (37 faces of 16 crystals), and five elements' mean surface energies within 21% of measurement; compounds' are untested."}, "notes": ["The surface stress is rough: in our test on one face of a metal, it went from 0.8 to 1.9 N/m with the mesh and the thickness.", "The cut leaves half of one plane on each side, and a face that ends in a whole plane can have very different values.", "The cut breaks 20.2 Sc–Sb (2.93 Å) bonds per nm², for the two new faces together.", "The slab is bare and stoichiometric. A learned potential (PET-OMat) chose its cut and starting positions, from which r²SCAN+rVV10 relaxed it. A reconstruction may have been missed, and no other thickness was tried.", "The values leave out spin–orbit coupling."], "structure": {"cell": {"a": 5.859}, "sites": [["Sc", "4a", 0, 0, 0], ["Sb", "4b", 0.5, 0.5, 0.5]], "relaxed_in": "r²SCAN+rVV10", "starting_structure": "a measured one from the Crystallography Open Database", "slab": {"atoms": 20, "thickness_A": 16.9, "surface_cell": {"a": 4.14, "b": 7.18, "gamma": 90.0}}}, "values": {"surface_energy_J_per_m2": 1.64, "work_function_eV": 5.21, "tensile_surface_stress_averaged_over_directions_N_per_m": 0.0, "outer_atoms_move_out_from_slab_middle_A": {"Sb": 0.04}}, "ground_state": {"method": "r²SCAN+rVV10", "program": "dft", "energy_above_hull_meV_per_atom": 0, "magnetic_order": "none"}, "notes_on_the_results": {"notes": ["Another cut of this face gives 1.58 J/m²."]}, "run_times": {"this_property": ["The learned potential PET-OMat, first guess at the structure, which DFT may not use (2 atoms): 8 s on 4 vCPUs (AMD EPYC).", "The learned potential PET-OMat, screening and relaxations of candidate slabs, 3 runs (at most 112 atoms): from 24 s (1 face) to 51 s (7 faces) on 16 vCPUs (AMD EPYC), summing to 1.9 min.", "r²SCAN+rVV10 relaxation in a fixed cell, 5 runs (cell with vacuum): from 8 s (10 atoms, 81 k-points, 3 steps) to 46 s (32 atoms, 35 k-points, 5 steps) on 16 vCPUs (AMD EPYC), summing to 2.4 min.", "r²SCAN+rVV10 single point, 5 runs: from 18 s (2 atoms, 4,508 k-points) to 63 s (4 atoms, 2,240 k-points) on 4 vCPUs (AMD EPYC), summing to 3.4 min.", "r²SCAN+rVV10 single point, 4 runs (cell with vacuum): from 22 s (16 atoms, 140 k-points) to 39 s (32 atoms, 70 k-points) on 16 vCPUs (AMD EPYC), summing to 2.1 min.", "Together these used 1.9 vCPU-hours.", "These runs were for 5 cuts of its faces together."]}}